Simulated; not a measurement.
{"formula": "V3Rh", "space_group": "Pm-3n", "property": "relaxed structure and formation energy", "method": {"name": "r²SCAN", "program": "our DFT code", "known_error": "On alloys and other crystals with few anions or none in our tests, it missed measured formation enthalpies by 0.05 eV per atom and volumes by 1.5% on average. Its competing phases and elements may have used one too. Put on one zero, their energies agreed within 0.13 meV per atom in nine of ten, but about one magnetic run in fifty ended in another state."}, "notes": ["A learned potential took the relaxation's first steps, and DFT finished it. No distortion of lower symmetry was looked for, except any that an order of spins or orbitals brings, so the crystal may be unstable against one.", "The hull is built from a list of measured and predicted phases of these elements, in the same method. Most of those were relaxed by a learned potential and then loosely by DFT, which in a few left the potential's cell as it was.", "In our tests the cohesive energies of 22 transition metals missed by 0.4 eV per atom on average, and a compound carries its elements' errors in proportion.", "The states at the Fermi level are averaged over about 0.1 eV.", "The formation energy is relative to bcc V and fcc Rh.", "Our list of phases has no other structure of this formula, so none was compared."], "structure": {"cell": {"a": 4.747}, "sites": [["V", "6c", 0.25, 0, 0.5], ["Rh", "2a", 0, 0, 0]], "relaxed_in": "r²SCAN", "before_relaxation": {"source": "a measured one from the Crystallography Open Database", "space_group": "Pm-3n", "cell": {"a": 4.767}, "sites": [["V", "6c", 0.25, 0, 0.5], ["Rh", "2a", 0, 0, 0]]}}, "values": {"formation_energy_eV_per_atom": -0.365, "energy_above_hull_meV_per_atom": 0, "cohesive_energy_eV_per_atom": 5.23, "band_gap_eV": 0.0, "states_at_fermi_level_per_eV_per_atom": 0.5, "unenhanced_sommerfeld_coefficient_mJ_per_K2_per_mol_of_atoms": 1.18, "density_g_per_cm3": 7.94, "volume_Å3_per_atom": 13.37, "magnetic_order": "none", "dimensions_of_bonding": 3, "is_polar": false, "nearest_neighbours_Å": {"V–V": 2.37, "V–Rh": 2.65}, "neighbours": {"V": "10 V (2 at 2.37 and 8 at 2.91 Å) and 4 Rh at 2.65 Å", "Rh": "12 V at 2.65 Å [icosahedron]"}, "lowest_mixture_of_other_formulas": [{"formula": "V5Rh", "space_group": "Cmmm", "share_of_atoms": 0.75, "formation_energy_eV_per_atom": -0.263, "structure_is_from": "Alexandria"}, {"formula": "VRh", "space_group": "Cmmm", "share_of_atoms": 0.25, "formation_energy_eV_per_atom": -0.442, "structure_is_from": "the Materials Project"}], "energy_above_that_mixture_meV_per_atom": -57}, "measured": ["Measured at an unlisted temperature: a = 4.767 Å (Transactions of the American Institute of Mining, Metallurgical and Petroleum Engineers 206, 265, 1956; COD 1538188). The relaxed volume is 1.2% smaller.", "Measured: Sommerfeld coefficient 2.51 mJ/(K²·mol of atoms).", "Measured: band gap 0 eV (A15, a metal, no gap).", "Measured: volume 13.54 Å³/atom (diffraction)."], "repeats": [{"of": "relaxation and ground state", "report": ["VASP relaxed V₃Rh again in r²SCAN, from our DFT code's structure but with its own starting spins, with VASP's own PAW files and energies of the elements. Our DFT code's values are in brackets.", "It has space group Pm-3n, with a = 4.747 Å (4.747 Å).", "Formation energy: −0.368 eV per atom (−0.365).", "Volume: 13.37 Å³ per atom (13.37).", "Gap: 0.00 eV (0.00)."], "run_times": {"this_calculation": ["The learned potential PET-OMat, finite-difference Hessian to precondition DFT's relaxation (8 atoms): 8 s on 4 vCPUs (AMD EPYC)."]}}], "notes_on_the_results": {"notes": ["The relaxed crystal is itself among the listed phases, one from the Materials Project, and the Materials Project or the COD lists a sample in its space group.", "No lower state came from starting with parallel or opposed spins."]}, "run_times": {"relaxation_and_ground_state": ["Our DFT code, r²SCAN single point, 8 runs (8 atoms): from 7 s (500 k-points, light settings) to 21 s (500 k-points, spin-polarised, light settings) on 4 vCPUs (AMD EPYC), summing to 98 s.", "Our DFT code, r²SCAN single point, 3 runs (16 atoms, spin-polarised, light settings): from 15 s (6×6×6 k-mesh) to 21 s (250 k-points) on 16 vCPUs (AMD EPYC), summing to 53 s.", "Our DFT code, r²SCAN relaxation (8 atoms, 500 k-points, 7 steps): 15 s on 4 vCPUs (AMD EPYC).", "Our DFT code, r²SCAN single point with band energies (8 atoms, 500 k-points, bands at 85 k-points): 10 s on 4 vCPUs (AMD EPYC).", "Together these used 22 vCPU-minutes."]}}